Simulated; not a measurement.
{"formula": "MnRhCuGa", "space_group": "F-43m", "property": "magnetic ground state among collinear orders", "method": {"name": "r²SCAN", "program": "dft", "known_error": "On metals of V to Ni other than oxides and halides in our tests, it told rightly whether a magnet has a net moment or is an antiferromagnet in 82 of 96, made strong magnets' net moments 14% too large on average, and gave moments to 13 of 22 that have no magnetic order. Its competing phases and elements may have used any of our builds. Put on one zero, their energies agreed within 0.13 meV per atom in nine of ten, but about one magnetic run in fifty ended in another state."}, "notes": ["The moments are spins alone, and a site's is that within a sphere whose radius is about 0.4 of its atom's shortest bond.", "Plain r²SCAN's moments in the antiferromagnetic metals that we tested were about right where the measured ones are large, but 1 to 2 μB too high where those are about 2 μB or less. Plain r²SCAN also gives moments, small or large, to many metals that have no magnetic order."], "caution": "Some of these results are doubtful; see the notes after them.", "structure": {"cell": {"a": 5.99}, "sites": [["Mn", "4a", 0, 0, 0], ["Rh", "4c", 0.25, 0.25, 0.25], ["Cu", "4d", 0.75, 0.75, 0.75], ["Ga", "4b", 0.5, 0.5, 0.5]], "relaxed_in": "r²SCAN", "starting_structure": "a calculated one from the Open Quantum Materials Database"}, "values": {"magnetic_order": "antiferromagnetic", "kind_of_order_is_decided_in_this_method": true, "net_moment_μB_per_formula_unit": 0.0, "site_moments_μB": {"Mn": [3.83, -3.83], "Rh": [0.2, -0.2]}, "list_of_orders": [{"order": "the ground state's order (spins opposed in half of the Mn–Mn pairs at 4.24 Å and all at 5.99 Å)", "energy_meV_per_magnetic_atom": -48}, {"order": "spins opposed in 2/3 of the Mn–Mn pairs at 4.24 Å and 1/3 at 5.99 Å", "energy_meV_per_magnetic_atom": -45}, {"order": "spins opposed in 2/3 of the Mn–Mn pairs at 4.24 Å and none at 5.99 Å", "energy_meV_per_magnetic_atom": -32}, {"order": "parallel spins", "energy_meV_per_magnetic_atom": 0}]}, "ground_state": {"method": "r²SCAN", "program": "dft", "energy_above_hull_meV_per_atom": 70}, "notes_on_the_results": {"notes": ["By their coarse meshes of k-points, the list's energies can be several meV off.", "Spins are opposed in half of the Mn–Mn pairs at 4.24 Å and in all at 5.99 Å. The spins form alternating (111) layers, 3.5 Å apart.", "This is the lowest state found from four collinear starts. The list's distances and energies, per Mn, are from rougher runs with fewer k-points, on the structure relaxed from parallel spins. With the two compared states relaxed and with the full k-points, this state lies 42 meV per Mn below parallel spins.", "In its magnetic order, a distortion strains the crystal by up to 0.2% and shifts atoms by up to 0.03 Å, which is averaged out in the structure that is given."]}}